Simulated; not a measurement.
{"formula": "Sc6C2O3N", "space_group": "C2/m", "property": "electric field gradients and quadrupole couplings", "method": {"name": "r²SCAN", "program": "dft", "known_error": "In our tests on 74 crystals, 83 quadrupole couplings of various elements lay typically 10% from the measured ones, and within 25% four times in five, though small ones can be far off."}, "notes": ["The gradients are for atoms at rest. Vzz is the tensor's principal value of largest size. A coupling is the size of eQVzz/h, for the isotope's tabulated quadrupole moment Q (Stone, IAEA, INDC(NDS)-0833, 2021). A site's number counts its element's sites in the structure's order."], "caution": "Some of these results are doubtful; see the notes after them.", "values": {"sites": {"Sc1": {"Vzz_1e21_V_per_m2": 1.78, "asymmetry": 0.57, "Vzz_axis": "towards a neighbouring O", "isotope": "45Sc", "quadrupole_coupling_size_MHz": 9.47, "highest_NQR_line_MHz": 1.96}, "Sc2": {"Vzz_1e21_V_per_m2": 1.82, "asymmetry": 0.55, "Vzz_axis": "towards a neighbouring O", "isotope": "45Sc", "quadrupole_coupling_size_MHz": 9.71, "highest_NQR_line_MHz": 2.01}, "C": {"Vzz_1e21_V_per_m2": 0.22, "asymmetry": 0.0}, "O1": {"Vzz_1e21_V_per_m2": -1.16, "asymmetry": 0.39, "isotope": "17O", "quadrupole_coupling_size_MHz": 0.72, "highest_NQR_line_MHz": 0.21}, "O2": {"Vzz_1e21_V_per_m2": -1.13, "asymmetry": 0.18, "isotope": "17O", "quadrupole_coupling_size_MHz": 0.697, "highest_NQR_line_MHz": 0.208}, "N": {"Vzz_1e21_V_per_m2": 0.8, "asymmetry": 0.02, "isotope": "14N", "quadrupole_coupling_size_MHz": 0.396, "highest_NQR_line_MHz": 0.299}}}, "structure": {"cell": {"a": 5.553, "b": 9.621, "c": 5.554, "beta": 109.44}, "sites": [["Sc", "4i", 0.2462, 0, 0.2391], ["Sc", "8j", 0.2465, 0.3333, 0.2397], ["C", "4g", 0, 0.1668, 0], ["O", "2c", 0, 0, 0.5], ["O", "4h", 0, 0.3341, 0.5], ["N", "2b", 0, 0.5, 0]], "relaxed_in": "r²SCAN", "starting_structure": "a calculated one from the Alexandria database"}, "ground_state": {"method": "r²SCAN", "program": "dft", "energy_above_hull_meV_per_atom": 0, "magnetic_order": "none"}, "notes_on_the_results": {"notes": ["At C, O1, O2 and N, a coarser mesh of k-points may change the gradient by up to a quarter, or by 0.04 × 10²¹ V/m² where it is small."]}, "run_times": {"this_property": ["r²SCAN single point with electric field gradients, 2 runs (12 atoms): 8 s (600 k-points) and 20 s (1,584 k-points) on 16 vCPUs (AMD EPYC)."]}}